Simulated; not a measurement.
{"formula": "K3Ce3ThSe8", "space_group": "R-3m", "property": "orbital make-up of the electronic states", "method": {"name": "r²SCAN+rVV10, with Löwdin's projections of the states", "program": "our DFT code", "known_error": "In our tests on 61 crystals, our DFT code and VASP agreed within 0.05 eV on a centre and 1 point on a share nine times in ten, but another choice of orbitals often changes a share by 10 to 60% of itself, and typically moves a centre by 0.1 eV, or by 0.3 for an early metal's d and 0.7 for a metal's p."}, "notes": ["Our DFT code projects the states on free atoms' orbitals, made orthogonal by Löwdin's method, and our own script averages over energy, so counts and shares are approximate.", "A shell's centre is the mean energy of the middle 80% of its filled states, over all its element's atoms, and its marks are the means around their 10% and 90% points. Its count includes its share of the bonds, so a formally empty shell has one too.", "Energies are from the valence-band top, and states are counted down to −12 eV, or −17 for K 3p, Ce 5d, Th 6d and Se 4p. A shell may have gaps between its marks, so its centre is a mean and needn't be a level. Weight in a distant band can pull a mark far out, and the centre too.", "The shares of the highest filled and the lowest empty state are means over any states that are degenerate with them. Those within 0.3 eV can differ, since a flatter band nearby can outweigh that state.", "In reality the 5f states of Th are much changed by spin–orbit coupling and by correlation, which are left out, so their figures are only a rough guide.", "The rest of the states lies in shells that aren't named, such as most elements' outer s, or in no orbital, as between the atoms. Most metals' empty p shells aren't projected on, so their neighbours' counts and shares take in part of that weight.", "The d shells of Ce and Th are wide enough to take in part of the neighbours' states, so their weight in the filled states can be too high.", "The f shell of Th is empty in the free atom, so its count is mixed in from other states, and its weight in the filled states depends much on the projection.", "The remaining notes are on the crystal's structure and ground state.", "r²SCAN leaves the 4f electron of trivalent Ce at the Fermi level, which can make an insulator a metal. A partly filled 4f shell has several states in r²SCAN, and a calculation can end in one that is up to 0.1 eV per atom above the lowest.", "r²SCAN+rVV10 can choose the wrong magnetic order, or give one to a crystal that really has none."], "caution": "The crystal's structure or ground state is in some doubt; see the notes after the results.", "structure": {"cell": {"a": 8.694, "c": 22.773}, "sites": [["K", "9d", 0.5, 0, 0.5], ["Ce", "9e", 0.5, 0, 0], ["Th", "3a", 0, 0, 0], ["Se", "6c", 0, 0, 0.2624], ["Se", "18h", 0.1631, 0.8369, 0.0695]], "relaxed_in": "r²SCAN+rVV10", "starting_structure": "a calculated one from the Alexandria database"}, "values": {"filled_shells": {"K 3p": {"electrons_per_atom": 6.0, "centre_eV": -14.31, "lower_mark_eV": -14.4, "upper_mark_eV": -14.2}, "Ce 5d": {"electrons_per_atom": 1.7, "centre_eV": null, "lower_mark_eV": null, "upper_mark_eV": -2.3}, "Ce 4f": {"electrons_per_atom": 1.2, "centre_eV": -0.24, "lower_mark_eV": -2.1, "upper_mark_eV": 0.0}, "Th 6d": {"electrons_per_atom": 2.3, "centre_eV": null, "lower_mark_eV": null, "upper_mark_eV": -2.6}, "Th 5f": {"electrons_per_atom": 0.6, "centre_eV": -2.07, "lower_mark_eV": -2.9, "upper_mark_eV": -1.7}, "Se 4p": {"electrons_per_atom": 4.7, "centre_eV": -2.64, "lower_mark_eV": -3.6, "upper_mark_eV": -1.8}}, "shares_within_0.3_eV_of_the_valence_band_top_percent": {"Ce 4f": 99}, "shares_within_0.3_eV_of_the_conduction_band_bottom_percent": {"Ce 4f": 88, "Ce 5d": 4, "Se 4p": 2, "Th 6d": 2, "Th 5f": 1, "the rest": 2}, "shares_of_the_highest_filled_state_percent": {"Ce 4f": 100}, "shares_of_the_lowest_empty_state_percent": {"Ce 4f": 91, "Th 6d": 4, "Ce 5d": 2, "Se 4p": 1, "the rest": 1}, "other_spins_edge_below_the_valence_band_top_eV": 0.03, "other_spins_edge_above_the_conduction_band_bottom_eV": 0.04, "top_and_bottom_have_opposite_spins": false}, "ground_state": {"method": "r²SCAN+rVV10", "program": "our DFT code", "energy_above_hull_meV_per_atom": 24, "magnetic_order": "ferrimagnetic", "kind_of_order_is_decided_in_this_method": false}, "notes_on_the_results": {"notes": ["Part of Ce 5d lies far down, among the s bands, which pull its lower mark down to −11.3 eV, and can pull its centre too, which comes out at −3.68 eV, so neither is given as a value.", "Part of Th 6d lies far down, among the s bands, which pull its lower mark down to −12.2 eV, and can pull its centre too, which comes out at −4.03 eV, so neither is given as a value.", "The highest energy at which K 3p holds most of the states is −14.24 eV, and the next band begins 1.05 eV above that.", "These states are calculated without spin–orbit coupling, which would split Ce 4f, Se 4p, Th 5f and Th 6d.", "The remaining notes are on the crystal's structure and ground state.", "The magnetic order is undecided, since the lowest states are too close to rank with confidence.", "Beside the open 4f shell of trivalent Ce, the gap in r²SCAN+rVV10 usually opens at the 4f levels, and one of this size was typically a third of HSE06's in our tests."]}, "run_times": {"this_property": ["Our DFT code, r²SCAN+rVV10 single point with density of states (15 atoms, 4×4×4 k-mesh, 8×8×8 k-mesh for the density of states, spin-polarised): 2.5 min on 16 vCPUs (AMD EPYC)."]}}